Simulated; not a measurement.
{"formula": "K(H3PO4)(H2PO4)", "space_group": "P2_1/c", "property": "relaxed structure and formation energy", "method": {"name": "r²SCAN", "program": "dft", "known_error": "On oxides and halides in our tests, it missed measured formation enthalpies by 0.07 eV per atom and volumes by 1% on average. Its competing phases and elements may have used any of our builds. Put on one zero, their energies agreed within 0.13 meV per atom in nine of ten, but about one magnetic run in fifty ended in another state."}, "notes": ["A learned potential took the relaxation's first steps, and DFT finished it. No distortion of lower symmetry was looked for, except any that an order of spins or orbitals brings, so the crystal may be unstable against one.", "The hull is built from a list of measured and predicted phases of these elements, in the same method. Most of those were relaxed by a learned potential and then loosely by DFT, which in a few left the potential's cell as it was.", "The formation energy leaves out zero-point energy, which matters with so much hydrogen.", "A label such as H1 counts that element's sites, in the structure's order.", "The formation energy is relative to bcc K, H₂ molecules, black P (measured enthalpies usually start from red P or else from white P, which lies higher) and O₂ molecules.", "Our list of phases has no other structure of this formula, so none was compared.", "The gap in r²SCAN is typically 20 to 30% too narrow, by our tests."], "values": {"formation_energy_eV_per_atom": -1.794, "energy_above_hull_meV_per_atom": 0, "cohesive_energy_eV_per_atom": 4.42, "band_gap_eV": 6.38, "gap_is_direct": false, "least_direct_gap_eV": 6.45, "density_g_per_cm3": 2.13, "volume_Å3_per_atom": 11.4, "magnetic_order": "none", "dimensions_of_bonding": 3, "is_polar": false, "nearest_neighbours_Å": {"H–O": 1.0, "P–O": 1.51, "K–O": 2.72}, "neighbours": {"K": "9 O at 2.72 to 3.23 Å [1 more O at 3.63 Å]", "H1": "2 O at 1.08 and 1.35 Å (174° apart)", "H2, H3, H4 and H5": "1 O at 1.00 to 1.02 Å, facing 1 O at 1.53 to 1.64 Å (O–H···O 174 to 177°)", "P1 and P2": "4 O at 1.51 to 1.58 Å", "O1, O5, O7 and O8": "1 H at 1.00 to 1.02 Å, 1 P at 1.56 to 1.58 Å and 1 K at 2.72 to 2.92 Å", "O2": "1 H at 1.08 Å, 1 P at 1.54 Å and 2 K at 2.75 and 3.23 Å", "O3": "1 H at 1.35 Å, 1 P at 1.51 Å and 1 K at 2.94 Å", "O4 and O6": "1 P at 1.51 to 1.52 Å and 1 K at 3.10 to 3.17 Å"}, "shortest_distances_of_other_pairs_Å": {"K–P": 3.52}, "lowest_mixture_of_other_formulas": [{"formula": "H3PO4", "space_group": "P2_1/c", "share_of_atoms": 0.5, "formation_energy_eV_per_atom": -1.61, "structure_is_from": "the Materials Project"}, {"formula": "KH2PO4", "space_group": "Fdd2", "share_of_atoms": 0.5, "formation_energy_eV_per_atom": -1.964, "structure_is_from": "the Materials Project"}], "energy_above_that_mixture_meV_per_atom": -7}, "structure": {"cell": {"a": 7.86, "b": 10.654, "c": 9.596, "beta": 114.74}, "sites": [["K", "4e", 0.2141, 0.1262, 0.1349], ["H", "4e", 0.0215, 0.708, 0.6773], ["H", "4e", 0.1247, 0.0301, 0.4504], ["H", "4e", 0.3036, 0.581, 0.3688], ["H", "4e", 0.4379, 0.077, 0.694], ["H", "4e", 0.4307, 0.7444, 0.0194], ["P", "4e", 0.1171, 0.068, 0.7285], ["P", "4e", 0.3475, 0.7221, 0.711], ["O", "4e", 0.0727, 0.4953, 0.8386], ["O", "4e", 0.0842, 0.1999, 0.7788], ["O", "4e", 0.1408, 0.7113, 0.6093], ["O", "4e", 0.2079, 0.0764, 0.6184], ["O", "4e", 0.243, 0.4996, 0.3816], ["O", "4e", 0.4008, 0.7023, 0.3575], ["O", "4e", 0.4233, 0.5835, 0.7513], ["O", "4e", 0.4571, 0.7137, 0.1257]], "relaxed_in": "r²SCAN", "before_relaxation": {"source": "a calculated one from the Materials Project", "space_group": "P2_1/c", "cell": {"a": 7.809, "b": 10.576, "c": 9.51, "beta": 114.79}, "sites": [["K", "4e", 0.21, 0.1237, 0.136], ["H", "4e", 0.024, 0.7119, 0.673], ["H", "4e", 0.1316, 0.0274, 0.457], ["H", "4e", 0.2998, 0.5834, 0.3699], ["H", "4e", 0.4348, 0.0776, 0.6966], ["H", "4e", 0.4364, 0.7428, 0.0172], ["P", "4e", 0.1126, 0.069, 0.7294], ["P", "4e", 0.3508, 0.7255, 0.7097], ["O", "4e", 0.0816, 0.5012, 0.8446], ["O", "4e", 0.0847, 0.2012, 0.7831], ["O", "4e", 0.1424, 0.7172, 0.6074], ["O", "4e", 0.2091, 0.0763, 0.6218], ["O", "4e", 0.2322, 0.5036, 0.3817], ["O", "4e", 0.405, 0.6997, 0.3584], ["O", "4e", 0.4246, 0.586, 0.749], ["O", "4e", 0.4606, 0.7103, 0.124]]}}, "notes_on_the_results": {"notes": ["The relaxed crystal is itself among the listed phases, one from the Materials Project, and the Materials Project or the COD lists a sample in its space group.", "No moments survive from a start with parallel spins.", "The band gap is indirect, from the zone-boundary point k = (0, 0.5, 0.5) to Γ. The least direct gap lies at Γ. Here k is in the reciprocal axes of the conventional cell."]}, "run_times": {"relaxation_and_ground_state": ["The learned potential PET-MAD, first guess at the structure, which DFT may not use (64 atoms): 35 s on 4 vCPUs (AMD EPYC).", "r²SCAN single point, 2 runs (64 atoms): 19 s (20 k-points, spin-polarised) and 24 s (60 k-points) on 16 vCPUs (AMD EPYC).", "r²SCAN relaxation (64 atoms, 20 k-points, 10 steps): 35 s on 16 vCPUs (AMD EPYC).", "r²SCAN single point with band energies, 2 runs (64 atoms, 20 k-points): 17 s (bands at 20 k-points) and 48 s (bands at 69 k-points) on 16 vCPUs (AMD EPYC).", "Together these used 40 vCPU-minutes."]}}